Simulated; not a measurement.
{"molecule": "HfCl(NMe2)", "what": "The cross section and rate for the ionisation of chloro(dimethylamido)hafnium by electrons, with its polarisability, in the gas", "formula": "C2H6ClHfN", "ligands": {"NMe2": "dimethylamido"}, "about": "Each species is calculated as one molecule in vacuum, in its lowest form found. Molecules are chosen to fill series, and some have never been made.", "series": ["The ions of MCl(NMe2), in the gas", "The ions of Hf(NMe2)X, in the gas", "The ions of HfClX, in the gas", "The ions of HfClₙ(NMe2), in the gas", "The ions of HfCl₂₋ₙ(NMe2)ₙ, in the gas", "The ions of HfCl(NMe2)ₙ, in the gas"], "method": {"structure": "The lowest form found of the neutral, a singlet, from starts that the learned potential OrbMol-v2 proposed. It was relaxed in ωB97X-D3(BJ), in PySCF.", "cross_section": "The binary-encounter-Bethe (BEB) model of Kim and Rudd (Phys. Rev. A 50, 3954), a formula with no fitted constant, on the binding and kinetic energies of Hartree–Fock orbitals from PySCF 2.15.1. Those are in def2-TZVP. The level with the largest share (100%) of the orbital that ωB97X-D3(BJ)'s ion lacks is moved to ωB97M-V's vertical ionisation energy, as is any that lies above that, and the others keep Hartree–Fock's energies, which are often too deep. The rates depend strongly on those levels, so they're rougher than the peak. It's the total over all the ions that a collision gives, but leaves out excitation followed by autoionisation. Orbitals of like energies are listed together. Atoms beyond Ne have that basis uncontracted, and SBKJC core potentials, after Huo and Kim (Chem. Phys. Lett. 319, 576). Ionisation from those cores is left out.", "on_G₀W₀'s_levels": "The same sum, on ωB97X-D3(BJ)'s orbitals in that basis, with their binding energies from PySCF's G₀W₀ (density-fitted, by analytic continuation), and with no level moved. Each estimates a band of the photoelectron spectrum, without spin–orbit coupling, though beyond about 20 eV a real band often breaks up into satellites. Levels that DFT puts deeper than 40 eV only keep DFT's energies, and are marked so. A level's make-up is Löwdin's, in the free atoms' orbitals.", "dipole_and_polarisability": "ωB97M-V without its VV10 term, in PySCF, with all electrons in x2c-TZVPPall and diffuse functions. The polarisability is the electronic part alone, from the dipole in small static fields."}, "checks_against_measurements": ["On 1 measured peak cross section of a transition metal's compound, BEB on Hartree–Fock's levels is off by 0.30 Å² (2.0%), but that is too few to judge. BEB on G₀W₀'s levels is off by 9.7%.", "The rates, and the cross sections away from the peak, aren't checked.", "On 23 measured first photoelectron bands of transition metals' compounds (mostly closed shells), G₀W₀ is off by a mean of 0.25 eV (2.6%) and at most 0.7 eV, which passes the limit of 5% that was set beforehand. Their deeper levels aren't checked.", "On 16 measured polarisabilities (of hydrides, halides, three metallocenes and OsO4), ωB97M-V is off by a mean of 0.31 Å³ (3.6%), which passes the limit of 6% that was set beforehand, as do its trends. It had no case like this one, so this counts as unchecked."], "vertical_ionisation_energy_eV": {"ωB97M-V": 6.94, "PBE0-D3(BJ)": 6.66, "r²SCAN-D4": 6.73, "B2GP-PLYP-D3(BJ)": 6.76, "CCSD(T)": 6.97}, "Hartree–Fock_orbitals_[binding_eV,kinetic_eV,electrons]": [[6.7, 17.0, 2, "moved to the ionisation energy"], [10.1, 38.7, 2], [12.3, 27.0, 2], [12.4, 22.0, 2], [13.1, 33.6, 2], [13.7, 28.5, 2], [14.5, 33.5, 2], [15.3, 27.7, 2], [16.8, 34.0, 2], [17.3, 26.2, 2], [17.7, 29.1, 2], [23.0, 40.4, 2], [26.4, 36.9, 2], [28.6, 15.8, 2], [32.5, 47.2, 2], [45.6, 43.4, 6], [82.3, 33.2, 2], [306.6, 436.0, 4], [423.2, 601.9, 2]], "BEB_cross_section_Å²": {"8 eV": 0.495, "10 eV": 1.39, "12 eV": 2.33, "15 eV": 4.16, "20 eV": 7.54, "30 eV": 12.0, "50 eV": 15.3, "70 eV": 15.8, "100 eV": 15.1, "200 eV": 11.7, "500 eV": 6.78, "1000 eV": 4.09}, "its_peak": {"eV": 68, "Å²": 15.8}, "BEB_rate_coefficient_for_Maxwellian_electrons_m³_per_s": {"kT = 2 eV": {"value": 1.5e-15, "with_the_methods'_highest_and_lowest_ionisation_energies": [1.5e-15, 1.8e-15]}, "kT = 3 eV": {"value": 7.4e-15, "with_the_methods'_highest_and_lowest_ionisation_energies": [7.3e-15, 8.4e-15]}, "kT = 5 eV": {"value": 3.3e-14, "with_the_methods'_highest_and_lowest_ionisation_energies": [3.3e-14, 3.5e-14]}, "kT = 10 eV": {"value": 1.3e-13, "with_the_methods'_highest_and_lowest_ionisation_energies": [1.3e-13, 1.4e-13]}}, "on_G₀W₀'s_levels": {"G₀W₀_levels_[binding_eV,kinetic_eV,electrons,make-up]": [[6.7, 18.2, 2, "59% Hf 6s, 35% Hf 5d"], [9.3, 39.6, 2, "63% N 2p"], [11.4, 29.7, 2, "69% Cl 3p"], [11.7, 22.3, 2, "90% Cl 3p"], [12.1, 32.8, 2, "46% Cl 3p"], [12.7, 28.5, 2, "62% Cl 3p"], [13.7, 33.8, 2, "52% C 2p, 33% H 1s"], [14.5, 28.3, 2, "59% C 2p, 37% H 1s"], [15.7, 35.2, 2, "47% C 2p, 29% N 2p"], [16.2, 27.8, 4, "50% C 2p, 24% H 1s"], [20.5, 41.4, 2, "31% H 1s, 23% C 2s"], [23.4, 38.1, 2, "47% C 2s, 31% H 1s"], [24.0, 15.8, 2, "89% Cl 3s"], [27.7, 47.8, 2, "41% N 2s, 26% C 2s"], [41.5, 43.4, 6, "98% Hf 5p", "DFT's"], [73.8, 33.7, 2, "98% Hf 5s", "DFT's"], [280.6, 435.5, 4, "99% C 1s", "DFT's"], [392.2, 601.4, 2, "100% N 1s", "DFT's"]], "BEB_cross_section_Å²": {"8 eV": 0.635, "10 eV": 1.66, "12 eV": 2.76, "15 eV": 5.08, "20 eV": 8.94, "30 eV": 13.9, "50 eV": 17.3, "70 eV": 17.7, "100 eV": 16.8, "200 eV": 13.0, "500 eV": 7.45, "1000 eV": 4.48}, "its_peak": {"eV": 65, "Å²": 17.8}, "BEB_rate_coefficient_for_Maxwellian_electrons_m³_per_s": {"kT = 2 eV": 1.9e-15, "kT = 3 eV": 9e-15, "kT = 5 eV": 3.9e-14, "kT = 10 eV": 1.5e-13}, "agreement": "Its first level, at 6.70 eV, is 3% below ωB97M-V's vertical ionisation energy without its spin–orbit shift. Its peak is 13% above that on Hartree–Fock's levels, and its rate at kT = 3 eV is 21% above theirs."}, "in_ωB97M-V": {"dipole_moment_D": 3.59, "mean_polarisability_Å³": 17.5}, "atoms_in_ωB97X-D3(BJ)_Å": "Hf 0.000 0.000 0.000; Cl -0.821 2.057 0.744; C 2.724 -0.989 1.338; N 1.593 -1.102 0.442; C 1.605 -2.327 -0.351; H 2.745 -1.819 2.056; H 3.672 -0.995 0.784; H 2.662 -0.054 1.899; H 1.565 -3.219 0.286; H 0.729 -2.376 -1.019; H 2.493 -2.384 -0.991", "run_times": ["ωB97X-D3(BJ) relaxations of a neutral species, with its vibrations, and its single points in four functionals and with spin–orbit coupling, and its ions at that structure, its Hartree–Fock orbitals and its dipole in small fields, in PySCF (11 atoms): 1,388 s on 8 vCPUs (AMD EPYC).", "a repeat of a neutral's Hartree–Fock orbitals, in PySCF (11 atoms): 13 s on 16 vCPUs (Intel Xeon).", "ωB97X-D3(BJ) single points of a neutral and its cation, with the neutral's Hartree–Fock orbitals and G0W0 levels, in PySCF (11 atoms): 140 s on 4 vCPUs (AMD EPYC)."]}